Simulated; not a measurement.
{"formula": "NaFe3(SO4)2(OH)6", "space_group": "C2", "property": "band gap and magnetic moments under pressure", "method": {"name": "r²SCAN+U (U = 2.5 eV on Fe), from cells of slightly less and more volume with the shape and atoms relaxed, at 0 K", "program": "dft", "known_error": "In our tests of r²SCAN on nine mostly stiff crystals without moments, the gap's dE/d ln V was on average 1.0 eV from the measured one and its dE/dP 7 meV per GPa, though a soft crystal's error per GPa can be many times that, and those tests say nothing of a magnet's slopes."}, "notes": ["The remaining notes are on the crystal's structure and ground state.", "In our tests on oxides, the gap in r²SCAN with a U missed measured ones by 0.5 eV on average, and was about as often too wide as too narrow.", "r²SCAN+U can choose the wrong magnetic order, or give one to a crystal that really has none."], "caution": "The crystal's structure or ground state is in some doubt; see the notes after the results.", "structure": {"cell": {"a": 11.782, "b": 7.344, "c": 6.936, "beta": 121.2}, "sites": [["Na", "2a", 0, 0, 0], ["Fe", "2b", 0, 0.9816, 0.5], ["Fe", "4c", 0.249, 0.7327, 0.9998], ["H", "4c", 0.012, 0.6884, 0.6936], ["H", "4c", 0.0125, 0.2785, 0.692], ["H", "4c", 0.193, 0.4828, 0.7183], ["S", "4c", 0.1869, 0.4824, 0.3141], ["O", "4c", 0.069, 0.1708, 0.7434], ["O", "4c", 0.07, 0.7948, 0.7421], ["O", "4c", 0.098, 0.4832, 0.4037], ["O", "4c", 0.1613, 0.317, 0.1744], ["O", "4c", 0.1615, 0.6475, 0.1742], ["O", "4c", 0.1734, 0.9822, 0.4955], ["O", "4c", 0.2426, 0.483, 0.8827]], "relaxed_in": "r²SCAN+U (U = 2.5 eV on Fe)", "starting_structure": "a measured one from the Crystallography Open Database"}, "values": {"gap_slope_with_pressure_meV_per_GPa": -20.5, "gap_slope_with_log_volume_eV": 1.14, "least_direct_gap_slope_with_log_volume_eV": 1.15, "log_moment_slope_with_log_volume": 0.03, "hydrostatic_bulk_modulus_GPa": 55.6}, "ground_state": {"method": "r²SCAN+U", "program": "dft", "energy_above_hull_meV_per_atom": 0, "band_gap_eV": 2.56, "magnetic_order": "antiferromagnetic"}, "notes_on_the_results": {"notes": ["With 2% less and more volume (steps of 0.02 in ln V), and the shape and atoms relaxed, in the same magnetic order, the pressure changes by +1.21 and −1.01 GPa, which is a bulk modulus of 55.6 GPa. Each 1% of volume changes a by 0.57%, b by 0.19% and c by 0.47%, and the angles too.", "The r²SCAN+U gap changes by −22 meV when squeezed and by +24 meV when stretched, so dE/d ln V is 1.14 eV and dE/dP is −20.5 meV per GPa.", "The least direct gap changes by −22 meV when squeezed and by +24 meV when stretched, so its dE/d ln V is 1.15 eV and its dE/dP is −20.7 meV per GPa.", "The integral of the spin density's size, which is 0.55 μB per atom, changes by −0.07% when squeezed and by +0.06% when stretched, so d ln m/d ln V is 0.03.", "The remaining notes are on the crystal's structure and ground state.", "The crystal's relaxation began in space group R-3m with 26 atoms in the primitive cell, and didn't keep that symmetry.", "In rougher runs, whose k-points may differ, another magnetic order lies only 0.6 meV per Fe above the one that is given, and has a gap in r²SCAN+U that is about 0.3 eV narrower.", "A non-collinear magnetic order, of which none was calculated, is likely to be lower."]}, "run_times": {"this_property": ["r²SCAN+U relaxation in a fixed cell, 7 runs (52 atoms, 90 k-points, spin-polarised): from 87 s (2 steps) to 6.2 min (6 steps) on 16 vCPUs, summing to 19 min.", "r²SCAN+U single point with band energies, 3 runs (52 atoms, 90 k-points, spin-polarised): from 80 s (bands at 39 k-points) to 1.7 min (bands at 42 k-points) on 16 vCPUs (AMD EPYC), summing to 4.6 min.", "Together these used 6.4 vCPU-hours."]}}